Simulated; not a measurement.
{"formula": "Li3N", "space_group": "P6/mmm", "property": "how the gap and the moments change with volume and pressure", "method": {"name": "a calculation under pressure, starting from the crystal as relaxed in vdW-DF-cx", "program": "VASP 6.6.1", "run_in": "vdW-DF-cx", "as_run": ["VASP calculated the response to pressure, in vdW-DF-cx."], "in_general": "The crystal is held at 2% less and more volume, or 1% if its gap is narrow, with its shape and atoms relaxed, in the ground state's own method and magnetic order. The gap is that method's own, and not a hybrid's. No slope counts where the two sides differ widely, as when another band edge or spin state takes over. Our DFT code or VASP gives each cell's forces, stress, moments and levels. Our DFT code relaxes the atoms, and our own scripts do so for VASP, whose stress they correct for its cutoff. They also choose the cells and take differences."}, "structure": {"cell": {"a": 3.645, "c": 3.882}, "sites": [["Li", "1a", 0, 0, 0], ["Li", "2d", "1/3", "2/3", 0.5], ["N", "1b", 0, 0, 0.5]], "relaxed_in": "vdW-DF-cx", "starting_structure": "a measured one from the Crystallography Open Database"}, "values": {"gap's_slope_with_the_logarithm_of_the_volume_in_eV": -2.58, "gap's_slope_with_pressure_in_meV_per_GPa": 50.5, "least_direct_gap's_slope_with_the_logarithm_of_the_volume_in_eV": -2.81, "growth_of_the_moments_for_1%_more_volume_in_%": null, "bulk_modulus_under_hydrostatic_pressure_in_GPa": 51}, "notes_on_the_results": {"notes": ["VASP calculated the response to pressure, in vdW-DF-cx.", "Under pressure: with 2% less and more volume (steps of 0.02 in ln V), and the shape and atoms relaxed, the pressure changes by +1.06 and −0.98 GPa, which is a bulk modulus of 51.0 GPa. Each 1% of volume changes a by 0.33% and c by 0.34%.", "The vdW-DF-cx gap changes by +52 meV when squeezed and by −51 meV when stretched, so dE/d ln V is −2.58 eV and dE/dP is 50.5 meV per GPa.", "The least direct gap changes by +57 meV when squeezed and by −55 meV when stretched, so its dE/d ln V is −2.81 eV and its dE/dP is 55.2 meV per GPa."]}, "run_times": {"this_calculation": ["The learned potential PET-OMat, finite-difference Hessian to precondition DFT's relaxation, 5 runs (4 atoms): 1 s each on 4 vCPUs (Intel Xeon), summing to 5 s.", "VASP, vdW-DF-cx relaxation in a fixed cell, 5 runs (4 atoms, 10×10×10 k-mesh, 1 step): 14 to 20 s each on 16 vCPUs, summing to 85 s.", "VASP, vdW-DF-cx single point with band energies, 3 runs (4 atoms, bands at 58 k-points): from 18 s (294 k-points) to 22 s (648 k-points) on 16 vCPUs (AMD EPYC), summing to 60 s.", "Together these used 39 vCPU-minutes."]}}